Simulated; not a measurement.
{"formula": "Cs3Ru2OCl10", "space_group": "I4/mmm", "property": "plasma frequency and Fermi velocity", "method": {"name": "r²SCAN+rVV10", "program": "The DFT code and BoltzTraP2 26.3.1", "known_error": "In our tests on 28 metals, its plasma frequencies missed the measured ones by 13% in the median and were mostly too high, most of all in the magnets Fe and FeSn, at 1.7 and 2.6 times the measured."}, "notes": ["BoltzTraP2 interpolated the bands from 148 irreducible k-points. The sums over the Fermi surface are at 300 K, without spin–orbit coupling. The plasma frequency is Drude's, unscreened. All electrons are taken to have one mean free path λ, which isn't calculated. Correlations that make electrons heavier are left out.", "These are the figures of the magnetic order that is given, and can change much with that order.", "The remaining notes are on the crystal's structure and ground state.", "Without a U, r²SCAN+rVV10 can turn an insulating oxide or halide with moments into a metal.", "r²SCAN+rVV10 can give a metal moments that are too large, or that the real one lacks, and can choose the wrong order."], "caution": "Some of these results are doubtful; see the notes after them.", "structure": {"cell": {"a": 7.335, "c": 17.205}, "sites": [["Cs", "2a", 0, 0, 0], ["Cs", "4d", 0, 0.5, 0.25], ["Ru", "4e", 0, 0, 0.3948], ["O", "2b", 0, 0, 0.5], ["Cl", "4e", 0, 0, 0.2581], ["Cl", "16m", 0.2256, 0.2256, 0.3893]], "relaxed_in": "r²SCAN+rVV10", "starting_structure": "a calculated one, made by putting other elements into a structure from the Materials Project or the Crystallography Open Database and relaxing it with the learned potential PET-OMat"}, "values": {"plasma_frequency_eV": 0.59, "rms_fermi_velocity_1e5_m_per_s": 0.83, "resistivity_times_mean_free_path_1e-16_ohm_m2": 120, "lowest_plasma_frequency_eV": 0.03, "highest_plasma_frequency_eV": 0.73, "resistivity_times_mean_free_path_along_best_axis_1e-16_ohm_m2": 80.0, "resistivity_times_mean_free_path_along_worst_axis_1e-16_ohm_m2": null}, "ground_state": {"method": "r²SCAN+rVV10", "program": "dft", "energy_above_hull_meV_per_atom": 17, "magnetic_order": "antiferromagnetic"}, "notes_on_the_results": {"notes": ["The plasma frequency is 0.73 eV in the ab plane and 0.03 along c, with a root mean square of 0.59. On their own k-mesh, these sums have 0.57 states per eV and atom at the Fermi level.", "The resistivity times λ is 80.0 × 10⁻¹⁶ Ω m² in the ab plane and 45000 along c, with a harmonic mean of 120. A product of over 999 isn't given as a value, since it is only rough, and the k-mesh's noise can make it far too low.", "A plasma frequency under 0.2 eV may be mostly the k-mesh's noise.", "The remaining notes are on the crystal's structure and ground state.", "The Ru ions lie on a symmetry axis and, by a rough count from the net moment, may have their d level partly filled. Uniform strains that split it led to no clearly lower state, but no run started from a Jahn–Teller distortion that alternates from ion to ion. So r²SCAN+rVV10 could have missed a gap that needs such a distortion, or an order of the orbitals or charges.", "The ground state's Fermi level lies about 0.2 eV above a gap of about 0.7 eV, with 1 electron between them for every 16 atoms, and about 0.1 eV below a gap of about 0.6 eV, with 1 hole between them for every 16 atoms.", "The ground state leaves out spin–orbit coupling, which is strong on Ru, and can change or remove the moments, and with them the order and any gap."]}, "run_times": {"this_property": ["r²SCAN+rVV10 single point with band energies, 5 runs (16 atoms, 200 k-points, spin-polarised): from 34 s (bands at 60 k-points) to 2.8 min (bands at 320 k-points) on 16 vCPUs (Intel Xeon), summing to 8.0 min.", "BoltzTraP2, band interpolation and Boltzmann transport, 3 runs (16 atoms, 2 bands): from 2 s (27 irreducible k-points) to 3 s (148 irreducible k-points) on 4 vCPUs (Intel Xeon), summing to 7 s.", "Together these used 2.1 vCPU-hours."]}}